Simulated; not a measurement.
{"formula": "CaFeCmHfO6", "space_group": "F-43m", "property": "refractive index and optical absorption", "method": {"name": "r²SCAN+U by independent particles, moved to HSE06's gap, without excitons, local fields, phonons or spin–orbit coupling", "program": "dft", "known_error": "We have no test on magnets, and in our tests on 54 other crystals with direct gaps over 1.2 eV, it missed the refractive index measured below the gap by 3% on average."}, "notes": ["Spin–orbit coupling, which is left out, narrows the band gap by an estimated 0.26 eV, and may move the onsets by as much.", "The onsets share the error of HSE06's gap. We have no test on such magnets, and in our tests on four magnetic dioxides of actinides HSE06 missed the measured gap by 0.3 eV on average.", "The remaining notes are on the crystal's structure and ground state.", "Nearly all the compounds of Cm from which the hull is built are copies of like elements' compounds, so a missing competing phase is likelier than usual.", "In our tests on oxides, the gap in r²SCAN with a U missed measured ones by 0.5 eV on average, and was about as often too wide as too narrow.", "With spin–orbit coupling a gap in r²SCAN+U is usually too narrow, so it needn't be nearer the real one than the gap without.", "r²SCAN+U can choose the wrong magnetic order, or give one to a crystal that really has none."], "caution": "Some of these results are doubtful; see the notes after them.", "values": {"refractive_index_at_long_wavelengths": 2.12, "electronic_permittivity": 4.48, "refractive_index_at_589_nm": 2.17, "abbe_number": 28, "onset_of_direct_absorption_at_1_per_μm_eV": 3.8, "onset_above_band_gap_eV": 0.08, "onset_of_direct_absorption_at_10_per_μm_eV": 5.08, "direct_absorption_at_589_nm_per_μm": 0, "efficiency_of_an_ideal_solar_cell_0.5_μm_thick_by_direct_absorption_percent": 0.3}, "structure": {"cell": {"a": 7.965}, "sites": [["Ca", "4a", 0, 0, 0], ["Fe", "4c", 0.25, 0.25, 0.25], ["Cm", "4b", 0.5, 0.5, 0.5], ["Hf", "4d", 0.75, 0.75, 0.75], ["O", "24g", 0.004, 0.25, 0.25]], "relaxed_in": "r²SCAN+U (U = 2.5 eV on Fe)", "starting_structure": "a guess, made by putting other elements into another crystal's structure, with its cell estimated from like compounds, by learned potentials and a fit to DFT's volumes"}, "ground_state": {"method": "r²SCAN+U", "program": "dft", "energy_above_hull_meV_per_atom": 231, "magnetic_order": "antiferromagnetic"}, "notes_on_the_results": {"notes": ["Every transition is moved up by 1.32 eV, which makes the least direct gap 3.73 eV, as in HSE06. That is also its band gap, to within 0.02 eV.", "The transition across r²SCAN+U's least direct gap is weak: its Kane energy 2|p|²/m is 0.08 eV, as a mean over polarisations. That is summed over the 2 transitions within about 0.03 eV of the lowest. The first transition at that point whose mean Kane energy is 1 eV or more lies 1.75 eV higher.", "The polarisations' onsets lie close together: their spread, from where one reaches 1 per μm to where all do, is 0.04 eV.", "Up to 11 eV, the mean ε₂, smoothed by 0.1 eV, has peaks of 0.35 at 3.9 eV, 7.3 at 5.9 eV and 6.5 at 8.0 eV.", "In a magnet one shift for all transitions is crude, and those within an ion's own shell, which colour many such crystals, are missing. Its magnetic order, with its orbitals, has less symmetry than the given structure, and so adds to any difference between polarisations. Domains, or warmth, would average that part out. If p, d or f levels of Cm form a band edge, spin–orbit coupling mixes them, which can brighten a weak or forbidden transition, though not one that parity forbids. r²SCAN+U misplaces the f levels of Cm, so the transitions from or to them are unreliable.", "The order of its spins splits polarisations that the given structure makes alike, so the spread of the onsets is unsure, and the birefringence may owe something to that order."]}, "run_times": {"this_property": ["HSE06 single point with band energies (20 atoms, 32 k-points, bands at 2 k-points, spin-polarised): 3.9 min on 16 vCPUs (Intel Xeon).", "r²SCAN+U single point with independent-particle optics, 2 runs (20 atoms, 256 k-points, spin-polarised): 98 s (1 k-point for the optics, 82 empty bands) and 8.4 min (111 empty bands, k·p interpolation between the k-points) on 16 vCPUs.", "Together these used 3.7 vCPU-hours."]}}